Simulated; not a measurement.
{"formula": "TaFe2", "space_group": "P6_3/mmc", "property": "a calculation that gave no result", "of": "relaxed structure and ground state", "method": {"name": "OFR2", "program": "VASP 6.6.1", "in_general": "The crystal is relaxed with density functional theory in VASP, a plane-wave PAW code, using OFR2, a meta-GGA functional that takes the density's Laplacian in place of the orbitals' kinetic energy, with spin. DFT starts from a learned potential's guess (PET-MAD or PET-OMat) where that lies near the starting structure, and from the starting structure too where the guess goes far. A few collinear magnetic orders are tried wherever a moment survives, and the relaxation keeps the starting symmetry unless such an order lowers it. All this is at 0 K, for perfectly ordered crystals, without zero-point energy, spin–orbit coupling, a Hubbard U or long-range dispersion forces. VASP gives the energies, forces and stresses, and our own optimiser moves the atoms and the cell, with the stress corrected for the finite cutoff. In our tests 14 of 17 magnets with up to four atoms gave a result, for 4 to 38 core-hours each, and most larger ones hadn't after three hours on 16 CPUs. Its stress missed its energy's slope by enough to move the volumes of elemental H, Mn and Fe by 4 to 5%, and its forces on Zr were noisy by up to 0.08 eV/Å. Two elements that it doesn't take here converged in it to energies that seem too low by over 0.1 eV per atom, and a compound could do the same."}, "notes": ["Its times may leave out other runs that it had begun."], "structure": {"relaxed_in": null, "starting_structure": "a calculated one from the Materials Project", "before_relaxation": {"space_group": "P6_3/mmc", "cell": {"a": 4.865, "c": 7.906}, "sites": [["Ta", "4f", "1/3", "2/3", 0.0577], ["Fe", "2a", 0, 0, 0], ["Fe", "6h", 0.8307, 0.6614, 0.25]]}}, "notes_on_the_results": {"notes": ["The electrons settled in another state when the bands were calculated."]}, "run_times": {"this_calculation": ["VASP, OFR2 single point, 10 runs (12 atoms, light settings): from 6.8 min (196 k-points) to 37 min (196 k-points, spin-polarised) on 4 vCPUs, summing to 3.6 h.", "VASP, OFR2 single point, 29 runs (spin-polarised): from 10 min (12 atoms, 196 k-points, light settings) to 4.8 h (24 atoms, 160 k-points) on 16 vCPUs, summing to 26 h.", "The learned potential PET-OMat, finite-difference Hessian to precondition DFT's relaxation, 9 runs: from 7 s (24 atoms) to 14 s (12 atoms) on 4 vCPUs, summing to 94 s.", "VASP, OFR2 relaxation, 6 runs (12 atoms, spin-polarised): from 27 min (196 k-points, 4 steps) to 88 min (405 k-points, 3 steps) on 16 vCPUs (AMD EPYC), summing to 5.0 h.", "VASP, OFR2 relaxation (24 atoms, 72 k-points, spin-polarised, 6 steps): 2.6 h on 32 vCPUs (AMD EPYC).", "VASP, OFR2 single point, with its SCF unconverged, 6 runs (spin-polarised): from 62 min (12 atoms, 405 k-points) to 5.4 h (24 atoms, 96 k-points, light settings) on 16 vCPUs, summing to 20 h.", "VASP, check of an input that wasn't run, unfinished, 4 runs: 1 to 2 s each on 16 vCPUs (AMD EPYC), summing to 7 s.", "VASP, check of an input that wasn't run, unfinished: 1 s on 32 vCPUs (AMD EPYC).", "VASP, OFR2 relaxation, with its SCF unconverged, 2 runs (24 atoms, 72 k-points, spin-polarised): 3.0 to 6.3 h each on 32 vCPUs (AMD EPYC).", "VASP, OFR2 relaxation, with its SCF unconverged, 2 runs (12 atoms, 196 k-points, spin-polarised): 55 to 84 min each on 16 vCPUs (AMD EPYC).", "VASP, OFR2 single point with band energies, 3 runs (12 atoms, 405 k-points, bands at 88 k-points, spin-polarised): 19 to 22 min each on 16 vCPUs (AMD EPYC), summing to 63 min.", "Together these used 1271 vCPU-hours."]}}